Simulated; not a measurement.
{"defect": "a dangling bond on Si, backed by two Si and one O", "passivant": "H", "place": "0.6 Å into the Si from interface 1, the upper (001) face of Si under SiO₂", "stack": "HfO₂/SiO₂ on Si(001) (model 2)", "series": ["one dangling bond's passivants (at H100, a dangling bond on Si, backed by two Si and one O) in a stack of HfO₂/SiO₂ on Si(001) (model 2), by the passivant", "H on the dangling bonds in a stack of HfO₂/SiO₂ on Si(001) (model 2)"], "model": "The clean cell has 289 atoms and is 10.9 × 10.9 Å in the plane. It repeats 16 Å of Si, 6 Å of amorphous SiO₂, 11 Å of amorphous HfO₂ and 6 Å of amorphous SiO₂, with no vacuum. The cell is a periodic stack of 16 Å of Si(001), at its own r²SCAN lattice in the plane, and 11 Å of amorphous HfO₂, of about 9.3 g/cm³, with 6 Å of amorphous SiO₂ between them on each side. The channel's two faces have 24 Si–O and 4 Si–H bonds, and 2 Si–Si between their own atoms. The film has just enough oxygen to close every shell. The learned potentials NEP89 and PET-MAD melted the film and cooled it over about 160 ps, with restraints that kept the faces' chosen bonds, the layers and a small dipole, and kept it from crystallising. It was chosen from several such quenches for a clean gap and a weak field in the channel, in r²SCAN. r²SCAN made and undid 48 defects in it, to let it settle, and relaxed its atoms and its period. A real interface has many local structures, and this is only one model. The disorder of so small a cell leaves a built-in field of about 0.6 V/nm in the film, in HSE06, which shifts its levels with depth.", "method": "Plane-wave PAW DFT in our DFT code, with waves that fade out about a cutoff of 510 eV and end at 561, the one k-point (¼, ¼, ¼) and 0.01 eV of Gaussian smearing. The meta-GGA r²SCAN and the screened hybrid HSE06 each relaxed all the atoms, at a fixed lattice. The learned potential PET-MAD, which knows no charge, relaxed 10 starts of the bare defect and 12 with the passivant, and proposed their forms. Rough neutral single points, and then the relaxed states' orbitals, suggested which charges could be stable with the Fermi level between about -1.6 and 2.7 eV on HSE06's scale below. No charge past ±4 was tried, nor past ±2 in a cell that differs from the clean one only by an O atom or an added H. r²SCAN relaxed the likeliest forms, and any that were built by rule, with the charge +1, 0 or −1 when bare and 0 with the passivant. In each charge that the passivated one held, it also relaxed any new form among the lowest two that another learned potential found from those forms and 32 or more distortions. HSE06 relaxed the lowest of them, and further starts. Each charge's lowest state was then solved again with a free spin and a search for lower electronic states. A charge counts only if it stays at the defect, and its periodic images are removed by this study's own solution of Komsa and Pasquarello's model for layered dielectrics. The single points are only of the charges that HSE06 holds. So small a cell can't show a shallow level. A layer's band edges are calculated apart, in the same functional on a k-mesh, and lined up by the potential at its inner atoms. They are the bulk material's, and lack a thin layer's confinement, though a monolayer's are those of the lone sheet. A crystal's have r²SCAN's shift from spin–orbit coupling, which nothing else has, and a glass's lie in the tails of its bands. No energy has vibrations or temperature.", "known_errors": "Against 10 measured activation energies of H₂'s reaction with dangling bonds and of the H's loss, with zero-point terms, HSE06 was 0.35 eV off on average (16% of their size). That missed our marks, but beat predicting no change between like cases. The others' mean misses were: HISS 0.36 eV (17%), r²SCAN 0.39 eV (18%). At the Si and Ge of a channel, its barriers counted from H₂ in the gas were on average 0.33 eV too low (21%), and its energies to free an H atom 0.48 eV too high (18%). Some of the measured barriers count from H₂ dissolved in the oxide, which could move that first error by 0.1 eV (6%) either way. Those are all in Si, SiGe, SiC or SiO₂, and no other material's, passivant's or step's energy was checked. r²SCAN's anharmonic X–H stretches were on average 2.6% from 12 measured ones, some of them on free surfaces. That failed our check, as it did no better between like cases than predicting no change. Against 10 measured levels of dangling bonds at Si and SiC under SiO₂, HSE06 was 0.58 eV off on average (28% of the gap). That failed our check, as it did no better between like cases than predicting no change. On Si its +1/0 levels were on average 0.31 eV too low (28%), and its 0/−1 levels 0.13 eV too high (12%). On SiC those of a C adatom over a second-layer C, which may not be the measured centre, were 2.01 eV too high (62%). Against 46 measured levels of main-group defects in bulk crystals, placed in the middle of such stacks' channels, HSE06 gave a value for 43, and was 0.13 eV off on average (7% of the gap). That missed our marks, but beat predicting no change between like cases. Against 24 measured levels of transition metals placed likewise, HSE06 was 0.18 eV off on average (13% of the gap). That passed our check. Against 9 measured levels in insulators, which are less surely assigned, HSE06 gave a value for 7, and was 0.54 eV off on average (8% of the insulator's calculated gap), mostly too low. That missed our marks, but beat predicting no change between like cases. Against 36 measured valence offsets at insulators, HSE06 was 0.73 eV off on average (36% of their size), mostly too low. That missed our marks, but beat predicting no change between like cases. HSE06's isotropic hyperfine couplings were a median of 22% from 9 measured ones. That missed our marks, but beat predicting no change between like cases. This stack's HSE06 barrier for holes from Si into amorphous SiO₂, as a mean over its interfaces, is 0.63 eV (14%) under the median of 4 laboratories' measurements. This stack's HSE06 barrier for holes from amorphous HfO₂ into amorphous SiO₂, as a mean over its interfaces, is 0.32 eV (32%) under the median of 2 laboratories' measurements. This stack's HSE06 barrier for electrons from the valence edge of Si into amorphous SiO₂, as a mean over its interfaces, is 0.60 eV (14%) under the median of 2 laboratories' measurements. A 4×4 k-mesh moved r²SCAN's formation energies of seven defects by up to 0.03 eV (about 1%) in a stack on Si that is 12 Å wide, and a Si vacancy's by 0.18 eV (about 5%) in one of 11 Å. The search for forms had one round unless the method says two, and it can miss a lower one, above all in a glass. After one round, a harder search put some charge over 0.1 eV lower in r²SCAN in 18 of 70 random defects, by 0.55 eV on average (19% of those formation energies) and up to 1.3. After two, a third round did so in 8 of 50 others, by 0.47 eV on average (23% of those formation energies) and up to 1.0. A state with fewer than two unpaired electrons had our DFT code's light search for lower electronic states, and its standard one lowered none of 180 such states. In 139 defects, VASP's r²SCAN levels on the same structures differed by 0.02 eV on average (0.8% of the first layer's HSE06 gap). In 73 cases drawn at random, a wider search from another seed found a passivated form over 0.1 eV lower in r²SCAN for 21, by up to 3.44 eV (74% of its binding energy). In 69 cases, VASP's r²SCAN binding energy on the same structures differed by 0.03 eV on average (0.5%).", "notes": ["The passivated site is the clean stack's own, which was built round this H.", "In each charge the search preferred forms in which the passivant stays as a cap on that atom. One with other bonds can be lower.", "The lone interstitial: In HSE06's charge +1 it brings the new bonds Si39–H290 and Si47–H290. In HSE06's charge −1 it brings the new bond Si57–H290.", "With the passivant: No other charge was run, as no form had an orbital at the defect that could take one in that range. This cell can't show a shallow level.", "With the passivant: The defect may have further levels in its own layer's wider gap, since a charge whose orbital lies in the bands of Si can't be kept on it here."], "conventions": "Edges, levels and orbitals count from each functional's own valence edge of Si, where that layer comes nearest to the bare defect, though a lone interstitial inside that layer counts from the edge at its own place. A built-in field makes that edge vary with depth, which moves any energy that changes the charge. A binding energy is what it takes to remove the passivant, and a reaction energy is negative where passivation gives energy off. An energy at an edge or at mid-gap has the Fermi level there in Si, and each defect in its lowest held charge. Atoms keep their numbers in the clean stack, added ones follow those, and z runs across the layers. Each near atom is at its periodic image nearest the defect, so a bond may cross the cell's edge. An IAO charge is an atom's charge in our DFT code's intrinsic atomic orbitals.", "band_edges_eV": {"HSE06": {"Si": {"valence": 0.0, "conduction": 1.13}, "amorphous SiO₂": {"valence": -3.96, "conduction": 3.51}, "amorphous HfO₂": {"valence": -3.33, "conduction": 2.23}}, "HISS": {"Si": {"valence": 0.0, "conduction": 1.41}, "amorphous SiO₂": {"valence": -4.48, "conduction": 4.07}, "amorphous HfO₂": {"valence": -3.78, "conduction": 2.58}}, "TASK": {"Si": {"valence": 0.0, "conduction": 1.0}, "amorphous SiO₂": {"valence": -3.74, "conduction": 4.76}, "amorphous HfO₂": {"valence": -3.06, "conduction": 2.26}}, "r²SCAN": {"Si": {"valence": 0.0, "conduction": 0.76}, "amorphous SiO₂": {"valence": -3.35, "conduction": 3.01}, "amorphous HfO₂": {"valence": -2.78, "conduction": 1.66}}, "G₀W₀ from HSE06, in the bulk crystal, on HSE06's scale, with no like correction to the defect's levels": {"known_error": "G₀W₀'s edges aren't shown to be better than the hybrids'. It has no vertex terms or vibrations, its gap of Si is 1.41 eV, or 26% over the 1.12 measured at room temperature, and a start from r²SCAN made seven crystals' gaps 6 to 15% narrower.", "Si": {"valence": -0.55, "conduction": 0.86}}}, "binding_energy_eV": {"against a free H atom": {"with both in charge 0": {"HSE06": 3.64, "HISS": 3.71, "r²SCAN": 3.66}, "at the valence edge": {"HSE06": 3.4, "HISS": 3.35, "r²SCAN": 3.66}, "at mid-gap": {"HSE06": 3.64, "HISS": 3.71, "r²SCAN": 3.66}, "at the conduction edge": {"HSE06": 3.61, "HISS": 3.71, "r²SCAN": 3.66}}, "against interstitial H, as found at one place 6.5 Å into the Si": {"at the valence edge, where HSE06 gives that the charge +1": {"HSE06": 2.0, "r²SCAN": 2.38}, "at mid-gap, where HSE06 gives that the charge +1": {"HSE06": 2.81, "r²SCAN": 2.76}, "at the conduction edge, where HSE06 gives that the charge −1": {"HSE06": 2.58, "r²SCAN": 2.69}}}, "reaction_energy_at_mid-gap_eV": {"exchanging atoms with H₂ molecules": {"HSE06": -1.38, "HISS": -1.45, "r²SCAN": -1.33}}, "effect on the gap of Si": {"bare, it has a deep level in the gap; with the passivant, it is neutral across the gap": ["HSE06", "HISS"], "bare, it is neutral across the gap; with the passivant, it is neutral across the gap": ["r²SCAN"]}, "lowest_held_charges_as_the_Fermi_level_rises_through_that_gap": {"bare": {"HSE06": ["+1", "0", "−1"], "HISS": ["+1", "0"], "TASK": ["0", "−1"], "r²SCAN": ["0"]}, "passivated": {"HSE06": ["0"], "HISS": ["0"], "r²SCAN": ["0"]}}, "charge_transition_levels_eV": {"bare": {"+1/0": {"HSE06": 0.25, "HISS": 0.36, "TASK": -0.15, "r²SCAN": -0.03}, "0/−1": {"HSE06": 1.09, "HISS": 1.45, "TASK": 0.84, "r²SCAN": 0.84}}, "passivated": "No deep level was found."}, "agreement_of_the_functionals": {"spread_of_the_binding_energy_at_mid-gap": "0.07 eV, or 2% of HSE06's binding energy", "all_give_the_reaction_with_the_elements_one_sign": true, "all_give_one_effect_on_the_gap": false}, "bare_at_mid-gap_in_HSE06": [{"charge": "0", "net_spin_moment_mu_B": 1, "atoms": [{"atom": "Si89", "bonds_angstrom": {"O97": 1.653, "Si83": 2.327, "Si86": 2.327}, "bond_angles_degrees": [106.4, 107.6, 110.4], "iao_charge": 0.52, "iao_charge_in_the_clean_stack": 0.68}], "largest_move_of_a_host_atom_angstrom": {"within 5 Å": 0.03, "beyond": 0.01}, "hirshfeld_spins": {"Si89": 0.59}, "hyperfine_couplings_MHz": [{"atom": "Si89", "isotope": "Si-29", "isotropic": -429.7, "principal_values": [-561.2, -365.7, -362.4]}, {"atom": "O97", "isotope": "O-17", "isotropic": -31.9, "principal_values": [-47.2, -24.7, -23.8]}, {"atom": "Si83", "isotope": "Si-29", "isotropic": -30.1, "principal_values": [-45.2, -23.3, -21.8]}, {"atom": "Si86", "isotope": "Si-29", "isotropic": -26.8, "principal_values": [-40.2, -20.9, -19.2]}], "localised_orbitals": [{"eV": -0.19, "spin": "up", "filling": 1.0, "share_on_the_near_atoms": 0.75, "largest_shares": {"Si89": 0.4, "Si83": 0.08, "Si86": 0.07}}, {"eV": 1.51, "spin": "down", "filling": 0.0, "share_on_the_near_atoms": 0.5, "largest_shares": {"Si89": 0.24, "Si83": 0.05, "Si86": 0.05}}], "included_correction_for_periodic_images_eV": 0.0}], "passivated_in_HSE06": [{"charge": "0", "net_spin_moment_mu_B": 0, "atoms": [{"atom": "Si89", "bonds_angstrom": {"H100": 1.488, "O97": 1.649, "Si83": 2.331, "Si86": 2.332}, "bond_angles_degrees": [106.5, 107.3, 107.9, 109.1, 112.7, 113.0], "iao_charge": 0.68, "iao_charge_in_the_clean_stack": 0.68}, {"atom": "H100", "bonds_angstrom": {"Si89": 1.488}, "iao_charge": -0.11, "iao_charge_in_the_clean_stack": -0.11}], "distances_across_the_defect_angstrom": {"Si89–H100": 1.49}, "largest_move_of_a_host_atom_angstrom": {"within 5 Å": 0.01, "beyond": 0.0}, "included_correction_for_periodic_images_eV": 0.0, "near_atoms_angstrom": {"H100": [0.32, 0.32, 0.59], "Si89": [-0.32, -0.32, -0.59], "O97": [-1.44, -1.39, -0.02], "Si86": [-1.48, 1.22, -1.91], "Si83": [1.17, -1.49, -1.93], "Si96": [-2.69, -2.39, -0.33], "O105": [-2.92, 1.93, 0.92], "Si94": [-2.6, 2.7, -0.48], "Si92": [2.72, -2.68, -0.66], "O103": [2.0, -3.38, 0.62], "O98": [3.78, -1.56, -0.13], "Si73": [-0.06, 2.55, -3.21], "Si74": [2.5, -0.08, -3.26], "O221": [-0.07, -3.49, 2.19], "O99": [-1.56, 3.9, -0.12], "Si75": [-0.24, -2.91, -3.17], "Si78": [-2.94, -0.11, -3.18], "O107": [-3.41, -2.53, 1.15], "O101": [3.71, 2.74, 0.96]}}], "hydrogen's_vibrations_in_r²SCAN": {"charge": "0", "stretches_with_only_that_bond's_atoms_moving_per_cm": [{"bond": "Si89–H100", "length_angstrom": 1.489, "with_H": {"harmonic": 2168, "anharmonic_fundamental": 2097}, "with_D": {"harmonic": 1560, "anharmonic_fundamental": 1523}}], "harmonic_modes_of_its_H_with_all_other_atoms_held_per_cm": [638, 747, 2133], "their_zero_point_energy_eV": {"H": 0.218, "D": 0.154}}, "run_times": ["r²SCAN relaxation in our DFT code, 39 runs (288 to 290 atoms): 105 to 1,323 s each on 16 vCPUs (AMD EPYC, Intel Xeon, Intel Xeon 6975P-C, Intel Xeon Platinum 8488C).", "search of the defect's forms with the learned potential PET-MAD, 4 runs (288 to 290 atoms): 224 to 413 s each on 16 vCPUs (AMD EPYC, Intel Xeon).", "r²SCAN single point with a search for lower states in our DFT code, 8 runs (288 to 290 atoms): 187 to 558 s each on 32 vCPUs (AMD EPYC, Intel Xeon).", "r²SCAN rough single points on the proposed forms in our DFT code, 7 runs (288 to 290 atoms): 84 to 249 s each on 16 vCPUs (AMD EPYC, Intel Xeon 6975P-C).", "HSE06 relaxation in our DFT code, 5 runs (289 to 290 atoms): 627 to 1,210 s each on 32 vCPUs (AMD EPYC, Intel Xeon).", "HSE06 single point with a search for lower states in our DFT code, 5 runs (288 to 289 atoms): 62 to 81 s each on one H200.", "HSE06 relaxation in our DFT code, 4 runs (288 to 289 atoms): 24 to 49 s each on one H200.", "HISS single point with a search for lower states in our DFT code, 4 runs (288 to 289 atoms): 92 to 122 s each on one H200.", "TASK single point with a search for lower states in our DFT code, 4 runs (288 to 289 atoms): 193 to 374 s each on 32 vCPUs (AMD EPYC).", "relaxations with a learned potential, and not DFT, 7 runs (289 to 290 atoms): 6 to 13 s each on one shared H100.", "HISS single point with a search for lower states in our DFT code (289 atoms): 101 s on one H100.", "r²SCAN displacements of hydrogen in our DFT code (289 atoms): 905 s on 16 vCPUs (AMD EPYC).", "HSE06 single point with a search for lower states in our DFT code, 3 runs (290 atoms): 3,099 to 5,285 s each on 60 vCPUs (Intel Xeon)."]}